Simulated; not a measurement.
{"formula": "Li3Ni2(CO3)4", "space_group": "P1", "property": "band gap", "method": {"name": "HSE06, without phonons or spin–orbit coupling", "program": "dft", "known_error": "In our tests on 44 magnetic insulators of 3d metals, HSE06 missed the measured gap, mostly an edge of absorption, by 0.7 eV on average, and was usually too wide."}, "notes": ["Whether the gap is direct is judged in the zone of the magnetic cell, which is twice as large as the crystal's primitive cell and folds its bands.", "HSE06 can hold up moments and open a false gap in a compound that is really a metal, as many with one d electron or a mixed valence are.", "The remaining notes are on the crystal's structure and ground state.", "r²SCAN+U can choose the wrong magnetic order, or give one to a crystal that really has none."], "structure": {"cell": {"a": 5.003, "b": 6.218, "c": 7.666, "alpha": 90.16, "beta": 89.56, "gamma": 69.3}, "sites": [["Li", "1a", 0, 0, 0], ["Li", "1a", 0.0094, 0.5019, 0.5953], ["Li", "1a", 0.7092, 0.2151, 0.4813], ["Ni", "1a", 0.3586, 0.3631, 0.0387], ["Ni", "1a", 0.3601, 0.855, 0.5453], ["C", "1a", 0.2101, 0.2222, 0.3033], ["C", "1a", 0.231, 0.7286, 0.2864], ["C", "1a", 0.5077, -0.0113, 0.7984], ["C", "1a", 0.5176, 0.4815, 0.7727], ["O", "1a", 0.0788, 0.2249, 0.1611], ["O", "1a", 0.089, 0.7406, 0.4315], ["O", "1a", 0.109, 0.188, 0.4533], ["O", "1a", 0.147, 0.6924, 0.1397], ["O", "1a", 0.269, 0.4619, 0.7826], ["O", "1a", 0.2707, 0.9482, 0.7874], ["O", "1a", 0.4444, 0.2634, 0.2957], ["O", "1a", 0.4624, 0.7716, 0.3107], ["O", "1a", 0.6025, 0.0373, 0.9372], ["O", "1a", 0.6121, 0.5232, 0.6219], ["O", "1a", 0.6386, 0.9687, 0.6483], ["O", "1a", 0.6639, 0.4545, 0.9094]], "relaxed_in": "r²SCAN+U (U = 2.4 eV on Ni)", "starting_structure": "a calculated one from the Alexandria database"}, "values": {"band_gap_eV": 1.63, "gap_type": "direct", "least_direct_gap_eV": 1.63, "sizes_of_the_largest_moments_within_atomic_spheres_μB": {"Ni": 1.71}}, "ground_state": {"method": "r²SCAN+U", "program": "dft", "energy_above_hull_meV_per_atom": 88, "band_gap_eV": 0.36, "magnetic_order": "antiferromagnetic"}, "run_times": {"this_property": ["HSE06 single point with band energies (42 atoms, 16 k-points, bands at 4 k-points, spin-polarised): 2.4 min on 16 vCPUs (Intel Xeon)."]}}